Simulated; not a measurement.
{"conductor": "Ir (fcc)", "grain_boundary": "asymmetric 35.4° boundary (1 -4 1)/(-11 -4 5) (Σ27)", "guest": "O", "series": ["One O atom in each repeat of the asymmetric 35.4° boundary (1 -4 1)/(-11 -4 5) (Σ27) of Ir (fcc)"], "method_of_the_energies": "Plane-wave PAW DFT in our DFT code, at 0 K, without vibrations or spin–orbit coupling. The periodic cell has 200 atoms, and two boundaries about 15 Å apart, which an inversion makes alike. r²SCAN relaxed its atoms (to 0.015 eV/Å, on a coarser mesh, and without the program's test for saddles) and its third vector. The energies are single points on a mesh of 22 k-points in the whole zone, in a single layer along the normal, with a Gaussian smearing of 0.15 eV extrapolated to none, and with the search for lower electronic states on. Those in PBEsol and RPBE are on r²SCAN's structures, scaled evenly to each method's own bulk volume. The plane waves fade out smoothly around 570 eV in r²SCAN, 510 eV in PBEsol and 510 eV in RPBE. The segregation energy is the cost of moving the guest to the boundary from the perfect crystal, so a negative one favours the boundary. In the perfect crystal the guest has the lowest of 4 forms that r²SCAN relaxed, in holes that a learned potential proposed or in an atom's place. That cell is fixed, and has 144 sites and 70 k-points. Any of the host's atoms that are gained or lost count at the bulk's energy. The clean boundary has the same cutoffs and k-points.", "method_of_the_resistance": "Landauer transmission at zero bias between two semi-infinite perfect crystals, from plane-wave PAW DFT in our DFT code, in r²SCAN, PBEsol, LAK (the meta-GGA of Lebeda, Aschebrock and Kümmel) and PBEsol+SOC (with spin–orbit coupling), all on one structure. The junction's potential comes from a slab of 298 atoms, with about 15 Å or more of each crystal, k-points that span 38 Å or more, a Gaussian smearing of 0.1 eV and no search for lower electronic states. Each crystal's potential comes from a bulk run of its own. The plane waves fade out smoothly around 570 eV in r²SCAN, 510 eV in PBEsol, 570 eV in LAK and 510 eV in PBEsol+SOC. The conductance per area, G, is averaged over the electrons' energies at 300 K, with the atoms at rest, and is summed over 50 inequivalent k-points in r²SCAN, on a fixed mesh of 12×8. With G₁ and G₂ the perfect crystals' ballistic conductances, the specific resistance is 1/G − (1/G₁ + 1/G₂)/2, a formula that takes the arriving electrons' directions to be randomised. 1 fΩ m² is 10⁻¹⁵ Ω m². The junction is one boundary of the periodic cell, cut midway to the next on each side, and not relaxed again. The program's second, refined self-consistent run was left out.", "structure_found_by": "The clean boundary is the lowest that r²SCAN relaxed after a search on learned potentials. The learned potential PET-MAD relaxed one O atom in each of 173 of the boundary's holes, which gave 123 unlike sites that lie within 4 Å of its plane and beside a disturbed atom. This series takes that potential's three lowest, and others spread evenly over its ranks. This one was number 112 from the lowest, and r²SCAN relaxed it, with no annealing. The guests repeat with the cell.", "tests": "For three lone O and C atoms at such boundaries in Ru and Cu, finer meshes at the boundary changed the segregation energy by at most 0.025 eV (2.5%). A finer sum over k-points, with 15 Å of each crystal in place of 11, changed the added resistance by at most 3% of itself. Thicker grains weren't tested with a guest. Without one, grains about 1.7 times as thick changed the resistance by 7% in MoSi2, by 4% in Cu and by under 2% in seven other conductors. On 15 ordered grain boundaries in 11 conductors, 25 Å of each crystal in the slab changed the resistance by at most 0.5%. As a second code, SIESTA with TBtrans repeated 21 of our smaller general boundaries and faults in PBEsol, on the same structures and by the same formula. Of those, 9 had guests, and all were drawn at random. Our DFT code's whole resistance differed from SIESTA's by a median 0.9%, and by at most 19%.", "lab_check": "We found no usable measurement of what a known amount of an impurity adds to a boundary's resistance. On elemental metals' clean boundaries this method missed its lab check, as in earlier studies, since real polycrystals resisted up to several times as much. These energies haven't been compared with measurements.", "geometry": {"chosen": "At random, from the boundaries with unlike planes on the two sides that fit a small periodic cell, are turned by over 15° and lie over 10° from a symmetric one, leaving out those near Σ3 to Σ11. It stands for a general boundary, but isn't a draw from a real film's.", "lower grain": {"plane": "(1 -4 1)", "along_x": "[1 0 -1]"}, "upper grain": {"plane": "(-11 -4 5)", "along_x": "[1 -4 -1]"}, "disorientation_deg": 35.4, "that_smallest_equivalent_rotation's_axis_from_the_boundary's_normal_deg": 18, "sigma": 27, "largest_strain_of_either_grain_in_the_plane_percent": 0.0, "r²SCAN_lattice_constants_A": [3.845, 3.845, 3.845]}, "guests_per_nm2": 1.06, "segregation_energy_eV": {"r²SCAN": 0.27, "PBEsol": 0.34, "RPBE": 0.38}, "resistance": {"r²SCAN": {"specific_resistance_fOhm_m2": 0.728, "conductance_per_fOhm_m2": 0.82, "perfect_crystal's_ballistic_conductance_per_fOhm_m2": {"lower grain": 2.06, "upper grain": 2.02}, "percent_of_channels_reflected": {"lower grain": 60.1, "upper grain": 59.3}, "percent_that_must_reflect_for_want_of_a_channel_at_the_same_wavevector_of_this_cell": {"lower grain": 5.0, "upper grain": 3.0}, "change_in_the_resistance_on_every_other_k_point_percent": 0.8}, "PBEsol": {"specific_resistance_fOhm_m2": 0.711, "conductance_per_fOhm_m2": 0.8341, "perfect_crystal's_ballistic_conductance_per_fOhm_m2": {"lower grain": 2.07, "upper grain": 2.03}, "percent_of_channels_reflected": {"lower grain": 59.7, "upper grain": 59.0}, "percent_that_must_reflect_for_want_of_a_channel_at_the_same_wavevector_of_this_cell": {"lower grain": 5.0, "upper grain": 3.0}, "change_in_the_resistance_on_every_other_k_point_percent": 0.4}, "LAK": {"specific_resistance_fOhm_m2": 0.765, "conductance_per_fOhm_m2": 0.791, "perfect_crystal's_ballistic_conductance_per_fOhm_m2": {"lower grain": 2.02, "upper grain": 1.98}, "percent_of_channels_reflected": {"lower grain": 60.9, "upper grain": 60.1}, "percent_that_must_reflect_for_want_of_a_channel_at_the_same_wavevector_of_this_cell": {"lower grain": 5.0, "upper grain": 3.0}, "change_in_the_resistance_on_every_other_k_point_percent": 1.2}, "PBEsol+SOC": {"specific_resistance_fOhm_m2": 0.746, "conductance_per_fOhm_m2": 0.7915, "perfect_crystal's_ballistic_conductance_per_fOhm_m2": {"lower grain": 1.94, "upper grain": 1.93}, "percent_of_channels_reflected": {"lower grain": 59.2, "upper grain": 58.9}, "percent_that_must_reflect_for_want_of_a_channel_at_the_same_wavevector_of_this_cell": {"lower grain": 4.0, "upper grain": 3.0}, "change_in_the_resistance_on_every_other_k_point_percent": -0.3}}, "its_range_across_methods_as_percent_of_their_mean": 7.2, "resistivity_that_one_such_boundary_across_a_line_every_10_nm_would_add_uOhm_cm": {"r²SCAN": 7.28, "PBEsol": 7.11, "LAK": 7.65, "PBEsol+SOC": 7.46}, "the_clean_boundary": {"r²SCAN_energy_J_m2": 1.98, "specific_resistance_fOhm_m2": {"r²SCAN": 0.622, "PBEsol": 0.611, "LAK": 0.649, "PBEsol+SOC": 0.649}}, "added_resistance": {"fOhm_m2": {"r²SCAN": 0.106, "PBEsol": 0.101, "LAK": 0.116, "PBEsol+SOC": 0.097}, "as_percent_of_the_clean": {"r²SCAN": 17.0, "PBEsol": 16.5, "LAK": 17.8, "PBEsol+SOC": 15.0}, "agreement": "Every method has the resistance rise.", "fOhm_m2_on_every_other_k_point": {"r²SCAN": 0.103, "PBEsol": 0.097, "LAK": 0.113, "PBEsol+SOC": 0.094}}, "the_boundary": {"about": "In r²SCAN, against the perfect crystal with as many atoms. An atom is disturbed if its dozen or so nearest neighbours lie, as a root mean square, over 0.27 Å from their places on either side. Those counts, the distances and the holes are of the host's atoms alone. A guest's neighbours reach to 1.25 times its shortest bond to another element, allowing for the atoms' sizes.", "guests": [{"height_over_the_boundary's_plane_A": 1.9, "neighbours_A": [["Ir", 1.97], ["Ir", 1.98], ["Ir", 1.99], ["Ir", 2.04]], "Voronoi_volume_A3": 11.9, "Bader_charge_e": -0.94}], "the_guest_in_the_bulk": {"sort": "in an atom's place", "neighbours_A": [["Ir", 1.98], ["Ir", 1.98], ["Ir", 1.98]], "Voronoi_volume_A3": 13.6, "Bader_charge_e": -0.85}, "farthest_that_a_host_atom_moved_A": 0.67, "with_the_guests": {"repeat's_area_A2": 94.1, "excess_volume_A3_per_A2": 0.49, "disturbed_atoms_per_nm2": 40.4, "thickness_of_their_layer_A": 6.7, "change_in_pairs_within_3.28_A_per_nm2": {"Ir–Ir": -31.9}, "shortest_distances_A": {"Ir–Ir": {"here": 2.38, "in_the_bulk": 2.72}}, "roomiest_hole's_distance_to_its_atoms_A": {"here": 2.23, "in_the_bulk": 1.92}}, "clean": {"repeat's_area_A2": 94.1, "excess_volume_A3_per_A2": 0.39, "disturbed_atoms_per_nm2": 39.3, "thickness_of_their_layer_A": 6.6, "change_in_pairs_within_3.28_A_per_nm2": {"Ir–Ir": -24.4}, "shortest_distances_A": {"Ir–Ir": {"here": 2.48, "in_the_bulk": 2.72}}, "roomiest_hole's_distance_to_its_atoms_A": {"here": 2.18, "in_the_bulk": 1.92}}}, "structure": {"repeat_in_the_plane_A": [[8.1564, 0.0, 0.0], [2.7188, 11.5349, 0.0]], "lower_crystal": {"fills_the_heights_below_A": 0.0, "vectors_A": [[-2.7188, 0.0, 0.0], [0.0, -11.5349, 0.0], [1.3594, -4.4858, 0.4531]], "atoms_A": [["Ir", 0.68, 2.243, -0.227]]}, "atoms_between_A": [["Ir", 10.225, 9.294, 0.258], ["Ir", 4.772, 9.309, 0.26], ["Ir", 7.479, 9.303, 0.263], ["Ir", 6.124, 4.785, 0.606], ["Ir", 3.413, 4.802, 0.67], ["Ir", 8.826, 4.812, 0.67], ["Ir", 2.028, 0.311, 1.111], ["Ir", 4.753, 0.332, 1.138], ["Ir", 7.477, 0.321, 1.15], ["Ir", 8.844, 7.387, 1.594], ["Ir", 6.121, 7.375, 1.621], ["Ir", 3.404, 7.396, 1.64], ["Ir", 7.433, 2.86, 1.982], ["Ir", 2.043, 2.851, 1.988], ["Ir", 4.748, 2.868, 2.027], ["Ir", 8.862, 9.914, 2.498], ["Ir", 6.108, 9.935, 2.532], ["Ir", 3.415, 9.949, 2.539], ["Ir", 4.806, 5.42, 2.894], ["Ir", 2.036, 5.428, 2.894], ["Ir", 7.474, 5.459, 2.905], ["Ir", 3.341, 0.949, 3.405], ["Ir", 6.139, 0.965, 3.411], ["Ir", 0.685, 0.938, 3.45], ["Ir", 2.018, 8.011, 3.916], ["Ir", 7.496, 8.005, 3.918], ["Ir", 4.783, 8.085, 3.946], ["Ir", 8.809, 3.538, 4.065], ["Ir", 3.337, 3.494, 4.304], ["Ir", 6.147, 3.523, 4.337], ["Ir", 7.5, 10.588, 4.648], ["Ir", 10.22, 10.6, 4.789], ["Ir", 4.743, 10.66, 4.939], ["Ir", 3.465, 6.147, 4.97], ["Ir", 6.115, 6.098, 5.166], ["Ir", 8.816, 6.029, 5.235], ["Ir", 4.749, 1.62, 5.541], ["Ir", 7.505, 1.632, 5.696], ["Ir", 6.139, 8.621, 6.184], ["Ir", 3.214, 8.502, 6.27], ["Ir", 1.42, 3.465, 6.352], ["Ir", 4.68, 4.055, 6.517], ["Ir", 7.187, 4.287, 6.696], ["Ir", 8.766, 9.613, 6.7], ["Ir", 1.756, 1.105, 6.881], ["Ir", 6.651, 11.152, 6.96], ["Ir", 2.619, 5.552, 7.111], ["Ir", 8.864, 7.269, 7.543], ["Ir", 4.428, 10.242, 7.826], ["Ir", 7.609, 0.138, 7.888], ["Ir", 5.365, 1.654, 8.083], ["Ir", 3.076, 3.133, 8.323], ["Ir", 4.827, 7.864, 8.447], ["Ir", 8.909, 4.6, 8.592], ["Ir", 6.748, 6.107, 8.597], ["O", 3.649, 6.289, 8.646], ["Ir", 2.204, 9.112, 8.812], ["Ir", 8.098, 10.614, 9.029], ["Ir", 3.113, 0.591, 9.212], ["Ir", 0.83, 2.019, 9.341], ["Ir", 6.723, 3.512, 9.428], ["Ir", 4.576, 4.879, 9.665], ["Ir", 2.03, 6.603, 9.852], ["Ir", 8.018, 8.072, 9.932], ["Ir", 5.82, 9.558, 10.085], ["Ir", 3.523, 11.026, 10.208], ["Ir", 6.719, 0.994, 10.342], ["Ir", 4.464, 2.464, 10.567], ["Ir", 2.188, 3.972, 10.727], ["Ir", 8.042, 5.482, 10.895], ["Ir", 5.787, 6.98, 10.939], ["Ir", 3.533, 8.457, 11.115], ["Ir", 9.433, 9.955, 11.28], ["Ir", 7.175, 11.445, 11.446], ["Ir", 2.175, 1.405, 11.615], ["Ir", 8.055, 2.893, 11.737], ["Ir", 5.809, 4.4, 11.915], ["Ir", 3.543, 5.908, 12.027], ["Ir", 9.407, 7.415, 12.215], ["Ir", 7.145, 8.902, 12.356], ["Ir", 4.892, 10.391, 12.489], ["Ir", 8.071, 0.342, 12.65], ["Ir", 5.822, 1.838, 12.807], ["Ir", 3.535, 3.331, 12.966], ["Ir", 1.272, 4.831, 13.105], ["Ir", 7.149, 6.333, 13.28], ["Ir", 4.889, 7.827, 13.389], ["Ir", 2.629, 9.317, 13.554], ["Ir", 8.521, 10.813, 13.706], ["Ir", 3.536, 0.774, 13.856], ["Ir", 1.255, 2.274, 14.015], ["Ir", 7.169, 3.763, 14.18], ["Ir", 4.901, 5.253, 14.307], ["Ir", 2.618, 6.756, 14.435], ["Ir", 8.515, 8.254, 14.626], ["Ir", 6.249, 9.745, 14.771], ["Ir", 3.984, 11.238, 14.916], ["Ir", 7.161, 1.202, 15.074], ["Ir", 4.902, 2.684, 15.219], ["Ir", 2.636, 4.188, 15.376]], "upper_crystal": {"fills_the_heights_above_A": 15.447, "vectors_A": [[8.1564, 0.0, 0.0], [2.7188, 11.5349, 0.0], [-2.2657, 1.4953, 0.151]], "atoms_A": [["Ir", 2.629, 4.19, 15.372]]}}, "run_times": ["relaxations of the guest in the boundary's holes, on the learned potential PET-MAD (200 atoms): 585 s on 32 vCPUs (Intel Xeon).", "r²SCAN relaxation of the boundary with its guest, in our DFT code (200 atoms): 18 s on one H100.", "r²SCAN relaxation of the clean boundary, in our DFT code (198 atoms): 70 s on 32 vCPUs (AMD EPYC).", "relaxations of the guest in the perfect crystal's holes, on the learned potential PET-MAD (145 atoms): 149 s on 32 vCPUs (AMD EPYC).", "r²SCAN relaxation of the guest in the perfect crystal, in our DFT code, 4 runs (144 to 145 atoms): 18 to 30 s each on one H200.", "r²SCAN single point of the perfect supercell, in our DFT code, 2 runs (144 atoms): 12 to 70 s each on one H200.", "r²SCAN single point of the guest in the perfect crystal, in our DFT code (144 atoms): 111 s on one H200.", "PBEsol relaxation of the bulk, in our DFT code (1 atoms): 6 s on 16 vCPUs (AMD EPYC).", "PBEsol single point of the guest in the perfect crystal, in our DFT code (144 atoms): 69 s on one H200.", "PBEsol single point of the perfect supercell, in our DFT code (144 atoms): 47 s on one H200.", "RPBE relaxation of the bulk, in our DFT code (1 atoms): 9 s on 16 vCPUs (AMD EPYC).", "RPBE single point of the guest in the perfect crystal, in our DFT code (144 atoms): 69 s on one H200.", "RPBE single point of the perfect supercell, in our DFT code (144 atoms): 40 s on one H200.", "r²SCAN single point of the bicrystal with its guests, in our DFT code (200 atoms): 88 s on one H100.", "r²SCAN single points of the grains' perfect crystals, in our DFT code (1 atoms): 15 s on one H200.", "PBEsol single point of the bicrystal with its guests, in our DFT code (200 atoms): 730 s on 32 vCPUs (Intel Xeon).", "PBEsol single points of the grains' perfect crystals, in our DFT code (1 atoms): 12 s on one H100.", "RPBE single point of the bicrystal with its guests, in our DFT code (200 atoms): 1,186 s on 32 vCPUs (Intel Xeon).", "RPBE single points of the grains' perfect crystals, in our DFT code (1 atoms): 11 s on one H100.", "r²SCAN single point of the bicrystal, in our DFT code (198 atoms): 78 s on one H200.", "PBEsol single point of the bicrystal, in our DFT code (198 atoms): 35 s on one H100.", "RPBE single point of the bicrystal, in our DFT code (198 atoms): 37 s on one H100.", "r²SCAN transmission in our DFT code, 2 runs (297 to 298 atoms): 262 to 267 s each on one H100.", "PBEsol transmission in our DFT code, 2 runs (297 to 298 atoms): 214 to 238 s each on one H100.", "LAK transmission in our DFT code, 2 runs (297 to 298 atoms): 265 to 273 s each on one H100.", "transmission in our DFT code, with no result as it ran out of memory, 2 runs: 131 to 172 s each on one H100.", "PBEsol+SOC transmission in our DFT code, in which at least one calculation stopped for want of memory, 2 runs: 5 to 10 s each on 32 vCPUs (AMD EPYC, Intel Xeon).", "PBEsol+SOC transmission in our DFT code, 2 runs (297 to 298 atoms): 2,487 to 2,516 s each on one H100.", "r²SCAN relaxation of the boundary with its guests taken out again, in our DFT code (198 atoms): 1,085 s on 32 vCPUs (Intel Xeon)."]}